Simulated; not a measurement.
{"formula": "BaAgTeF", "space_group": "P4/nmm", "property": "point defect", "of": {"defect": "F on Te's site"}, "method": {"name": "HSE06 supercell at one k-point, with the atoms held where r²SCAN+rVV10 left them after a search in PBEsol, and corrected for its size", "program": "VASP 6.6.1, with our DFT code for the band gap and the permittivities, and pydefect 0.10.1 for the correction"}, "notes": ["Charges from +1 to −3 were calculated, in a supercell of 48 atoms whose images lie 10.1 Å apart. There, at one mean-value k-point, away from Γ, VASP relaxed 20 defect structures with PBEsol, and then, with r²SCAN+rVV10, the best at each charge that the defect held. A relaxation stops, often at its first step in the second functional, once it is predicted to gain under 4 meV more in the first or 8 meV in the second, and that gain is counted. One that runs out of steps may have up to 50 meV left. The size correction (after Kumagai and Oba) uses a static permittivity of 12.3 to 13.2 by axis.", "Only the nearest neighbours are listed, so longer bonds may be left out.", "The remaining notes are on the crystal's structure and ground state.", "r²SCAN+rVV10 puts Cu's and Ag's filled d levels too high, so such a compound's gap is typically 0.6 to 1.1 eV too narrow, and can close.", "With spin–orbit coupling a gap in r²SCAN+rVV10 is usually too narrow, so it needn't be nearer the real one than the gap without."], "caution": "Some of these results are doubtful; see the notes after them.", "structure": {"origin_choice": 2, "cell": {"a": 4.529, "c": 9.544}, "sites": [["Ag", "2a", 0.75, 0.25, 0], ["Ba", "2c", 0.25, 0.25, 0.3538], ["Te", "2c", 0.25, 0.25, 0.8129], ["F", "2b", 0.75, 0.25, 0.5]], "relaxed_in": "r²SCAN+rVV10", "starting_structure": "a calculated one from the Materials Project"}, "values": {"host_band_gap_eV": 2.52, "stable_charges": [1, -1], "further_charges_may_be_stable": true, "transition_levels": [{"charges": "+1/-1", "above_valence_band_eV": 0.97, "below_conduction_band_eV": 1.55}]}, "ground_state": {"method": "r²SCAN+rVV10", "program": "our DFT code", "energy_above_hull_meV_per_atom": 0, "magnetic_order": "none"}, "notes_on_the_results": {"notes": ["VASP then ran HSE06 on five of the defect's structures and on the perfect cell, with the atoms held. Those are the states that were stable in r²SCAN or might become so, and the hybrid hasn't tested any other charge. The valence-band top is the perfect cell's highest level, moved by r²SCAN's step from its k-point to the true top, and the gap of 2.5 eV is HSE06's by our DFT code. These values leave out spin–orbit coupling, which narrows the ground state's gap by 0.20 eV.", "As the Fermi level rises through the gap, the defect's charge goes from +1 to −1. (+1/−1) lies 0.97 eV above the valence-band top and 1.55 eV below the conduction-band bottom. It takes more than one electron at once, but there the charge 0 lies 0.09 eV higher, so near that a negative U isn't shown.", "Counting from the valence-band top, the study from r²SCAN+rVV10's energies, in the same gap, has (+1/−1) at 0.78 eV; (−1/−2) at 2.50 eV.", "At a charge of +1, it has 4 F at 2.69 to 3.12 Å and 5 Ba at 2.75 to 3.51 Å, where Te had 4 Ag at 2.88 Å and 4 Ba at 3.58 Å (of which 4 Ag are now 4.09 to 4.67 Å away), and lies 1.4 Å off the site. At a charge of −1, it has 4 F at 2.60 to 2.96 Å and 5 Ba at 2.67 to 3.36 Å, where Te had 4 Ag at 2.88 Å and 4 Ba at 3.58 Å (of which 4 Ag are now 3.56 to 4.09 Å away), and lies 1.7 Å off the site, and 2 Ag atoms have moved 0.8 Å towards the defect's site.", "HSE06 often makes so wide a gap too narrow, by a few tenths of an eV or, in the widest, by over 2 eV, so levels may lie further from one edge or both than is given, and one just inside the true gap may be missed."], "on_the_method": {"known_error": "This sort of defect wasn't checked systematically, but donors' levels deeper than 0.1 eV were 0.3 eV from measured ones on average, and anion vacancies' 0.5 eV."}}, "run_times": {"this_property": ["Our DFT code, r²SCAN single point, 2 runs (8 atoms): 11 s (75 k-points) and 11 s (192 k-points) on 4 vCPUs (AMD EPYC).", "Our DFT code, r²SCAN single point with band energies, 2 runs (8 atoms, 75 k-points): 9 s (bands at 3 k-points) and 17 s (bands at 58 k-points) on 4 vCPUs (AMD EPYC).", "Our DFT code, HSE06 single point with band energies (8 atoms, 75 k-points, bands at 2 k-points): 44 s on 16 vCPUs (AMD EPYC).", "Our DFT code, r²SCAN single point with band energies (8 atoms, 147 k-points, bands at 4 k-points): 9 s on 4 vCPUs (AMD EPYC).", "Our DFT code, r²SCAN DFPT Γ-point phonons, permittivity and Born charges with their ground state (8 atoms, 72 k-points, further k-points of its own for the field's response): 36 s on 16 vCPUs (AMD EPYC).", "pydefect, finite-size charge corrections, 26 runs: 2 to 3 s each on 4 vCPUs, summing to 60 s.", "Its runs, timed or not, include those on the perfect crystal, and the semilocal search for the defect's structures."]}}